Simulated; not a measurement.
{"formula": "Lu2MgS4", "space_group": "Fd-3m", "property": "effective masses", "method": {"name": "r²SCAN without spin–orbit coupling or phonons, as the bare bands' conductivity masses, averaged over each edge's carriers at 300 K", "program": "The DFT code and BoltzTraP2 26.3.1", "known_error": "In our tests against HSE06 with spin–orbit coupling, r²SCAN's mean masses were 8% off for the electrons of 12 semiconductors and 13% off for the holes of nine, which were mostly too light."}, "notes": ["The distance to the next band is the least at one k-point, among the states within 0.1 eV of the edge.", "Spin–orbit coupling splits a degenerate valence top, and in our tests on nine cubic crystals made the holes' density-of-states mass 1.8 times lighter.", "The remaining notes are on the crystal's structure and ground state.", "The gap in r²SCAN is typically 20 to 30% too narrow, by our tests."], "caution": "The crystal's structure or ground state is in some doubt; see the notes after the results.", "values": {"electron_mass_mₑ": 0.47, "electron_density_of_states_mass_mₑ": 0.45, "effective_density_of_conduction_states_at_300_K_per_cm3": 7.6e+18, "conduction_bottom_at": "Γ", "distance_to_the_next_conduction_band_eV": 0.4, "hole_mass_mₑ": 1.1, "hole_density_of_states_mass_mₑ": 2.6, "effective_density_of_valence_states_at_300_K_per_cm3": 1e+20, "valence_top_at": "Γ", "distance_to_the_next_valence_band_eV": 0.0}, "structure": {"origin_choice": 2, "cell": {"a": 10.95}, "sites": [["Lu", "16c", 0, 0, 0], ["Mg", "8b", 0.375, 0.375, 0.375], ["S", "32e", 0.2443, 0.2443, 0.2443]], "relaxed_in": "r²SCAN", "starting_structure": "a measured one from the Crystallography Open Database"}, "ground_state": {"method": "r²SCAN", "program": "dft", "energy_above_hull_meV_per_atom": 0, "magnetic_order": "none"}, "notes_on_the_results": {"notes": ["Three bands meet at the valence top.", "The remaining notes are on the crystal's structure and ground state.", "Learned potentials relaxed some other structures of this formula and put them higher, and DFT didn't calculate them, so one may still be lower."]}, "run_times": {"this_property": ["r²SCAN single point with band energies, 2 runs (14 atoms, 3×3×3 k-mesh): 10 s (bands at 16 k-points) and 13 s (bands at 24 k-points) on 4 vCPUs (AMD EPYC).", "r²SCAN single point with band energies, 4 runs (14 atoms, 3×3×3 k-mesh): from 7 s (bands at 64 k-points) to 17 s (bands at 320 k-points) on 16 vCPUs (AMD EPYC), summing to 53 s.", "BoltzTraP2, band interpolation and Boltzmann transport (14 atoms, 6 bands, 168 irreducible k-points): 9 s on 4 vCPUs (AMD EPYC).", "Together these used 16 vCPU-minutes."]}}